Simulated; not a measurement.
{"formula": "Bi7O5F11", "space_group": "C2", "property": "refractive index and optical absorption", "method": {"name": "r²SCAN with spin–orbit coupling, by independent particles, with the shift that would give HSE06's gap without the coupling, and without excitons, local fields or phonons", "program": "dft", "known_error": "In our tests it missed 15 measured gaps of compounds of Tl, Pb or Bi by 0.4 eV on average, mostly too low, and eight refractive indices were 4% too high."}, "notes": ["Each transition is smeared by 0.1 eV, which limits how well an onset is placed.", "The remaining notes are on the crystal's structure and ground state.", "With spin–orbit coupling a gap in r²SCAN is usually too narrow, so it needn't be nearer the real one than the gap without."], "structure": {"cell": {"a": 13.547, "b": 5.536, "c": 9.178, "beta": 95.73}, "sites": [["Bi", "2a", 0, 0, 0], ["Bi", "4c", 0.0693, 0.6078, 0.7119], ["Bi", "4c", 0.1251, 0.0232, 0.4206], ["Bi", "4c", 0.193, 0.5953, 0.1392], ["O", "2b", 0, 0.8096, 0.5], ["O", "4c", 0.0573, 0.8233, 0.2257], ["O", "4c", 0.107, 0.7295, 0.9499], ["F", "2b", 0, 0.3037, 0.5], ["F", "4c", 0.0578, 0.3321, 0.2169], ["F", "4c", 0.1418, 0.972, 0.6918], ["F", "4c", 0.179, 0.2434, 0.981], ["F", "4c", 0.1894, 0.6587, 0.4643], ["F", "4c", 0.2439, 0.9671, 0.2419]], "relaxed_in": "r²SCAN", "starting_structure": "a measured one from the Crystallography Open Database"}, "values": {"refractive_index_at_long_wavelengths": 2.03, "electronic_permittivity": 4.11, "refractive_index_at_589_nm": 2.08, "refractive_index_at_589_nm_by_polarisation": {"along b": 2.02, "at 12° from a": 2.08, "at 18° from c": 2.15}, "birefringence_at_long_wavelengths": 0.106, "birefringence_at_589_nm": 0.125, "abbe_number": 26, "onset_of_direct_absorption_at_1_per_μm_eV": 4.74, "onset_above_band_gap_eV": 0.02, "onset_of_direct_absorption_at_10_per_μm_eV": 4.99, "direct_absorption_at_589_nm_per_μm": 0, "efficiency_of_an_ideal_solar_cell_0.5_μm_thick_by_direct_absorption_percent": 0.0}, "ground_state": {"method": "r²SCAN", "program": "dft", "energy_above_hull_meV_per_atom": 0, "magnetic_order": "none"}, "notes_on_the_results": {"notes": ["Every transition is moved up by 0.76 eV, which without the coupling would make the least direct gap 5.32 eV, as in HSE06. The coupling narrows r²SCAN's least direct gap by 0.57 eV, to 3.98 eV, which the shift makes 4.74 eV. It narrows r²SCAN's band gap by 0.59 eV, and the same change turns the 5.31 eV in HSE06 into 4.72 eV.", "All polarisations reach 1 per μm together, at 4.74 eV.", "Up to 12 eV, the mean ε₂, smoothed, has peaks of 6.2 at 6.0 eV, 5.7 at 8.0 eV and 4.9 at 9.5 eV.", "Without the coupling, by the same functional and shift, absorption would reach 1 per μm at 5.44 eV, which is 0.13 eV above its band gap of 5.31 eV; the spread between polarisations would be 0.30 eV; the index at 589 nm would be 2.03; the Abbe number would be 32.0; a film's efficiency would be 0.0%.", "The remaining notes are on the crystal's structure and ground state.", "Without spin–orbit coupling, a wide gap in r²SCAN of an oxide of Bi is typically within about 10% of the measured edge of absorption."]}, "run_times": {"this_property": ["r²SCAN single point (23 atoms, 30 k-points): 13 s on 4 vCPUs (AMD EPYC).", "HSE06 single point with band energies (23 atoms, 24 k-points, bands at 5 k-points): 61 s on 16 vCPUs (AMD EPYC).", "r²SCAN+SOC single point with band energies (23 atoms, 30 k-points, with a search for the band edges over many further k-points): 47 s on 16 vCPUs (AMD EPYC).", "r²SCAN+SOC single point with independent-particle optics (23 atoms, 72 k-points, 576-point k-mesh for the optics, 144 empty bands): 72 min on 16 vCPUs (AMD EPYC).", "r²SCAN single point with independent-particle optics (23 atoms, 72 k-points, 576-point k-mesh for the optics, 72 empty bands): 3.0 min on 16 vCPUs (AMD EPYC).", "r²SCAN single point with independent-particle optics (23 atoms, 48 k-points, 72 empty bands): 11 min on 4 vCPUs (AMD EPYC).", "Together these used 21 vCPU-hours."]}}